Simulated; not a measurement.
{"formula": "Bi2OS2", "space_group": "P4/nmm", "property": "doping limits", "method": {"name": "r²SCAN+rVV10 supercells of the charged native defects, at one k-point, corrected for their size, and set against HSE06's band edges", "program": "VASP 6.6.1, with our DFT code for the band edges and the permittivity, and pydefect 0.10.1 for the correction", "known_error": "Where two crystals' limits differed by 0.75 eV or more, the one with the lower value had reached the higher measured carrier density in 26 of 26 p-type pairs, mostly against three oxides, and 36 of 47 n-type ones, and in wide gaps the limits can be too hopeful by 0.7 eV or more."}, "notes": ["A limit is the Fermi level at which the first of these native defects costs nothing, and says nothing of whether a dopant dissolves or is shallow.", "The remaining notes are on the crystal's structure and ground state.", "The ground state's two gaps alone don't show whether spin–orbit coupling has inverted the bands.", "Without spin–orbit coupling, the gap in r²SCAN+rVV10 of a compound of Pb, Bi or Po can be far wider than the real one, as it is in PbTe and Bi₂Te₃.", "With spin–orbit coupling a gap in r²SCAN+rVV10 is usually too narrow, unless the bands are inverted, so it needn't be nearer the real one than the gap without."], "values": {"host_band_gap_eV": 1.28, "p_type_limit_above_valence_band_eV": 0.48, "n_type_limit_below_conduction_band_eV": -0.03, "growth_for_these_limits": "the best for each doping"}, "structure": {"origin_choice": 2, "cell": {"a": 3.948, "c": 13.913}, "sites": [["Bi", "2c", 0.25, 0.25, 0.0898], ["Bi", "2c", 0.25, 0.25, 0.6331], ["O", "2a", 0.75, 0.25, 0], ["S", "2c", 0.25, 0.25, 0.3924], ["S", "2c", 0.25, 0.25, 0.8129]], "relaxed_in": "r²SCAN+rVV10", "starting_structure": "a calculated one from the Materials Project"}, "ground_state": {"method": "r²SCAN+rVV10", "program": "our DFT code", "energy_above_hull_meV_per_atom": 0, "magnetic_order": "none"}, "notes_on_the_results": {"notes": ["The limits are from vacancies of Bi, O and S; interstitial Bi, O and S; the antisites O on Bi, S on Bi, Bi on O and Bi on S. Net charges are in brackets, with any spin. With its electrons paired, each is taken at its usual charges, or, if it has none, at growing charges of both signs, up to one that is too great for it, and beyond 4 only as far as its ions' full charges lead. Unpaired electrons are tried where one of those states has a level for them. A listed state needn't be the defect's stable one anywhere in the gap, and at a high charge may include carriers that the host traps beside it. The supercell has 80 atoms, and its images lie 11.2 Å apart. There, at one mean-value k-point, away from Γ, VASP relaxed 61 defect structures with PBEsol, and then, with r²SCAN+rVV10, each defect's best at each charge that it held. A relaxation stops, often at its first step in the second functional, once it is predicted to gain under 4 meV more in the first or 8 meV in the second, and that gain is counted. One that runs out of steps may have up to 50 meV left. The size correction (after Kumagai and Oba) uses a static permittivity of 27 to over 200 by axis.", "Aligned by the mean electrostatic potential, HSE06's valence-band top lies 0.19 eV below r²SCAN+rVV10's, and its conduction-band bottom 0.02 eV above r²SCAN+rVV10's, whose gap is 1.08 eV with the supercell's settings. These values leave out spin–orbit coupling, which narrows the ground state's gap by 0.59 eV. The chemical potentials are bounded by the crystal's competing phases, calculated in our DFT code with r²SCAN+rVV10 at 0 K, and by O₂ at 1000 K and 1 bar, with free energies from CODATA and the NIST-JANAF tables. Any lower form of its own formula is ignored.", "p-type limit: 0.48 eV, counted from the valence-band top into the gap. With the Fermi level there, the O vacancy (2+) costs nothing. This is in the growth that favours p-type doping most, with chemical potentials, counted from the elements at 0 K, of −0.52 eV for Bi, −2.09 eV for O and −0.41 eV for S, in equilibrium with solid Bi₂S₃ from the Materials Project and solid Bi₂O₂(SO₄) from OQMD. The limit depends on how stable solid Bi₂O₂(SO₄) really is, for which only a predicted structure was used.", "In that growth, with the Fermi level at the valence-band top, the formation energies, in the order in which the donors would pin it, are −0.95 eV for the O vacancy (2+), −0.69 eV for the S vacancy (2+), −1.41 eV for Bi on O (5+), −0.70 eV for Bi on O (4+, spin 1/2), −0.21 eV for interstitial Bi (5+), 0.12 eV for Bi on O (3+), 0.58 eV for interstitial Bi (4+, spin 1/2), 0.76 eV for interstitial Bi (3+), 1.98 eV for interstitial Bi (2+, spin 1/2), 1.37 eV for S on Bi (+), 6.37 eV for O on Bi (4+, spin 1/2), 6.68 eV for O on Bi (3+) and 4.21 eV for O on Bi (+). Where a defect costs more at a greater charge, by these energies it never takes that charge with the Fermi level in the gap. Around the O vacancy (2+), its 4 nearest Bi (at first 2.34 Å away) move about 0.3 Å outwards, and its 4 nearest O (at first 2.79 Å away) move about 0.05 Å inwards.", "n-type limit: −0.03 eV, counted from the conduction-band bottom into the gap, and so inside the band. Only with the Fermi level there would the Bi vacancy (3−) cost nothing. By HSE06's edges that is too near the edge to tell whether n-type doping is hindered. This is in the growth that favours n-type doping most, with chemical potentials, counted from the elements at 0 K, of 0.00 eV for Bi, −2.43 eV for O and −0.76 eV for S, in equilibrium with elemental Bi and solid Bi₂S₃ from the Materials Project.", "In that growth, with the Fermi level at the conduction-band bottom, the formation energies, in the order in which the acceptors would pin it, are 0.10 eV for the Bi vacancy (3−), 1.09 eV for the S vacancy (2−), 1.29 eV for interstitial O (2−), 1.36 eV for the Bi vacancy (2−, spin 1/2), 2.30 eV for O on Bi (3−), 0.91 eV for the S vacancy (−, spin 1/2), 2.30 eV for interstitial S (2−), 2.56 eV for O on Bi (2−, spin 1/2), 1.51 eV for Bi on S (−), 2.11 eV for interstitial O (−, spin 1/2) and 3.17 eV for O on Bi (−, spin 1). Where a defect costs more at a greater charge, by these energies it never takes that charge with the Fermi level in the gap. Around the Bi vacancy (3−), its 5 nearest S (at first 2.50 to 2.81 Å away) move by under 0.05 Å on average.", "Bi on O (+), interstitial S (−), O on Bi (5−), O on Bi (4−) and Bi on O (−) are left out, since each doesn't hold that charge here, and gives electrons to the conduction band or to distant atoms. A hole or an electron in a wide orbital that is made of a band's own states is taken to move with that band's edge from r²SCAN to HSE06. The formation energies above include that change, which is 0.38 eV for O on Bi (+)."]}, "run_times": {"this_property": ["Our DFT code, r²SCAN single point, 2 runs (10 atoms): 5 s (50 k-points) and 6 s (196 k-points) on 4 vCPUs.", "Our DFT code, r²SCAN single point with band energies, 7 runs (10 atoms): from 5 s (50 k-points, bands at 7 k-points) to 9 s (50 k-points, bands at 10 k-points) on 4 vCPUs, summing to 52 s.", "Our DFT code, HSE06 single point with band energies (10 atoms, 98 k-points, bands at 2 k-points): 31 s on 16 vCPUs (AMD EPYC).", "Our DFT code, r²SCAN DFPT Γ-point phonons, permittivity and Born charges with their ground state (10 atoms, 128 k-points, 672-point k-mesh for the field's response in a reduced basis): 4.5 min on 16 vCPUs (AMD EPYC).", "Our DFT code, r²SCAN DFPT Γ-point phonons with their ground state (10 atoms, 400 k-points): 4.0 min on 16 vCPUs (AMD EPYC).", "pydefect, finite-size charge corrections, 87 runs: 2 to 5 s each on 4 vCPUs, summing to 4.7 min.", "Its runs, timed or not, include those on the perfect crystal, and any on an element, but not those behind its hull of competing phases."]}}